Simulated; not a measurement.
{"formula": "BaSrNb4O12", "space_group": "P4/mmm", "property": "relaxed structure and formation energy", "method": {"name": "r²SCAN", "program": "dft", "known_error": "On oxides and halides in our tests, it missed measured formation enthalpies by 0.07 eV per atom and volumes by 1% on average. Its competing phases and elements may have used any of our builds. Put on one zero, their energies agreed within 0.13 meV per atom in nine of ten, but about one magnetic run in fifty ended in another state."}, "notes": ["A learned potential took the relaxation's first steps, and DFT finished it. No distortion of lower symmetry was looked for, except any that an order of spins or orbitals brings, so the crystal may be unstable against one.", "The hull is built from a list of measured and predicted phases of these elements, in the same method. Most of those were relaxed by a learned potential and then loosely by DFT, which in a few left the potential's cell as it was.", "In our tests the cohesive energies of 22 transition metals missed by 0.4 eV per atom on average, and a compound carries its elements' errors in proportion.", "A label such as O1 counts that element's sites, in the structure's order.", "The formation energy is relative to bcc Ba, fcc Sr (ferromagnetic in r²SCAN, unlike the real metal; the moments lower that metal by about 8 meV per Sr atom), bcc Nb and O₂ molecules.", "Our list of phases has no other structure of this formula, so none was compared.", "The relaxed crystal is itself among the listed phases, one from the Materials Project.", "The gap in r²SCAN is typically 20 to 30% too narrow, by our tests."], "caution": "Some of these results are doubtful; see the notes after them.", "values": {"formation_energy_eV_per_atom": -3.04, "energy_above_hull_meV_per_atom": 86, "cohesive_energy_eV_per_atom": 6.58, "band_gap_eV": 1.88, "density_g_per_cm3": 5.21, "volume_Å3_per_atom": 13.96, "magnetic_order": "none", "dimensions_of_bonding": 3, "is_polar": false, "nearest_neighbours_Å": {"Nb–O": 1.97, "Sr–O": 2.77, "Ba–O": 2.81}, "neighbours": {"Ba": "12 O (4 at 2.81 and 8 at 2.85 Å) [BaO₁₂ cuboctahedron]", "Sr": "12 O (8 at 2.77 and 4 at 2.81 Å) [SrO₁₂ cuboctahedron]", "Nb": "6 O (1 at 1.97, 4 at 1.99 and 1 at 2.00 Å) [NbO₆ octahedron]", "O1": "2 Nb at 1.97 Å (180° apart) and 2 Sr at 2.81 Å", "O2": "2 Nb at 2.00 Å (180° apart) and 2 Ba at 2.81 Å", "O3": "2 Nb at 1.99 Å (179° apart), 1 Sr at 2.77 Å and 1 Ba at 2.85 Å"}, "shortest_distances_of_other_pairs_Å": {"Sr–Nb": 3.43, "Ba–Nb": 3.45, "Nb–Nb": 3.94}, "lowest_mixture_of_other_formulas": [{"formula": "BaNb2O6", "space_group": "P2_1/c", "share_of_atoms": 0.5, "formation_energy_eV_per_atom": -3.121, "structure_is_from": "the Materials Project"}, {"formula": "SrNb2O6", "space_group": "P2_1/c", "share_of_atoms": 0.5, "formation_energy_eV_per_atom": -3.131, "structure_is_from": "the Materials Project"}], "energy_above_that_mixture_meV_per_atom": 86}, "measured": ["Measured on Sr0.5Ba0.5Nb2O6 (tetragonal tungsten bronze, P4bm): band gap 3.26 eV (ceramic, spectroscopic ellipsometry).", "Measured on Ba0.5Sr0.5Nb2O6 (alloy, P4bm): band gap 3.4 eV (indirect, with tail to 2.6 eV, photoelectrolysis quantum efficiency).", "Measured on Ba0.5Sr0.5Nb2O6 (alloy, P4bm): optical gap 3.4 eV (indirect, with tail to 2.6 eV, photoelectrolysis quantum efficiency)."], "structure": {"cell": {"a": 5.622, "c": 7.949}, "sites": [["Ba", "1a", 0, 0, 0], ["Sr", "1d", 0.5, 0.5, 0.5], ["Nb", "4i", 0, 0.5, 0.252], ["O", "2e", 0, 0.5, 0.5], ["O", "2f", 0, 0.5, 0], ["O", "8r", 0.2518, 0.2518, 0.2546]], "relaxed_in": "r²SCAN", "before_relaxation": {"source": "a calculated one from the Materials Project", "space_group": "P4/mmm", "cell": {"a": 5.709, "c": 8.071}, "sites": [["Ba", "1a", 0, 0, 0], ["Sr", "1d", 0.5, 0.5, 0.5], ["Nb", "4i", 0, 0.5, 0.2518], ["O", "2e", 0, 0.5, 0.5], ["O", "2f", 0, 0.5, 0], ["O", "8r", 0.2521, 0.2521, 0.2536]]}}, "notes_on_the_results": {"notes": ["Through its 12 O, Ba shares faces with 8 Nb, and corners with 4 Ba and 8 Sr. Through its 12 O, Sr shares faces with 8 Nb, and corners with 8 Ba and 4 Sr. Through its 6 O, Nb shares faces with 2 Ba and 2 Sr, and corners with 6 Nb (Nb–O–Nb 179 to 180°).", "No moments survive from a start with parallel spins.", "Whether the band gap is direct is left open, since the calculated cell is nearly 4 copies of a smaller one, whose bands it folds together."]}, "run_times": {"relaxation_and_ground_state": ["The learned potential PET-MAD, first guess at the structure, which DFT may not use (18 atoms): 21 s on 4 vCPUs (AMD EPYC).", "r²SCAN single point, 2 runs (18 atoms): 12 s (36 k-points, spin-polarised) and 14 s (150 k-points) on 4 vCPUs (AMD EPYC).", "r²SCAN relaxation (18 atoms, 36 k-points, 4 steps): 14 s on 4 vCPUs (AMD EPYC).", "r²SCAN single point with band energies (18 atoms, 36 k-points, bands at 48 k-points): 8 s on 16 vCPUs (AMD EPYC).", "r²SCAN single point with band energies (18 atoms, 36 k-points, bands at 4 k-points): 9 s on 4 vCPUs (AMD EPYC).", "Together these used 6.8 vCPU-minutes."]}}